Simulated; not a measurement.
{"step": "CH3CNCH2* → CH2CNCH2* + H*", "face": "NiSi(111)", "about": "Part of a network of reactions for the thermal atomic layer deposition of NiSi on itself. The slab was cut from the crystal at rev-vdW-DF2's lattice (a = 5.156, b = 3.364, c = 5.600 Å), and is 8.2 Å thick, with its lowest 57% of atoms held and Ni and Si outermost. In rev-vdW-DF2 it had the lowest surface energy, by only 1 to 3%, of 39 endings of 9 low-index faces that aren't polar, each in its smallest cell, at chemical potentials midway between those of the film's equilibria with its two neighbouring solids. In rev-vdW-DF2's tests of this slab with Cl, CO and an adatom, a finer k-mesh than the energies' moved an energy of adsorption by up to 0.01 eV (0.8%), a wider cell (where the site was the same) by 0.009 eV (0.7%), and more held layers by 0.03 eV (2.3%), where the percentages are of those energies' mean size.", "method": "Plane-wave PAW DFT in our DFT code. rev-vdW-DF2 made the structures and vibrations, from starts that learned potentials proposed, and r²SCAN+rVV10, optB88-vdW and RPBE are single points on those structures. optB88-vdW is close kin to rev-vdW-DF2, so their agreement shows little, and RPBE has no dispersion, so it binds large fragments too weakly. A star marks what is adsorbed. Each fragment is alone in its cell on a clean face, where a film that grows is crowded and rough. Energies are electronic, with no zero-point energy unless they say so. The slab is Ni42Si48, with its lowest 51 atoms held, in a cell of 1.16 nm² by 25 Å, with a dipole correction. Its k-mesh is 2×2 shifted for structures and 3×3 shifted for energies, which are extrapolated from a Gaussian smearing of 0.2 eV. Each energy had a search for lower electronic states. rev-vdW-DF2's also tested for a magnet, and the other methods have spin only where it found one. Wavenumbers are with the slab held still, so by the reduced mass the stretch of a bond to one of its atoms is too low, by up to about half where that atom is much the lighter. Reactants and products are each at their lowest found, and apart, from runs that aren't among those timed here. Atoms count as bonded within 1.22 times the sum of their covalent radii plus 0.1 Å, and hollows of different stacking aren't told apart.", "search": "The learned potential PET-MAD began 18 scans and 40 guesses with the bonds half made, and refined the lowest, which it also tried at 24 other places. Another learned potential climbed from 32 copies of the lowest tops. DFT tried 3 of the lowest paths, and a lower one may exist. Moves between sites and conformers are taken to be faster than the step. One calculator jumped between all these structures, which is the likely cause of any warning on its trajectory's energy.", "known_errors": ["Against 15 barriers of small molecules on Ru, Rh, Ir and NiAl, derived from measurements (three are those of functionals that match molecular beams, one of them RPBE), the mean absolute error was 0.41 eV (46% of the mean size) in rev-vdW-DF2, 0.50 (55%) in r²SCAN+rVV10, 0.35 (39%) in optB88-vdW and 0.16 (18%) in RPBE. On average rev-vdW-DF2 put the 7 from the gas 0.56 eV (77%) too low, the 5 splittings on the surface 0.29 eV (31%) too low and the 3 recombinations 0.28 eV (22%) too high. In rev-vdW-DF2, 29 differences between them of over 0.2 eV (0.87 on average) were 58% off, and 86% had the right sign. So rev-vdW-DF2 missed our pass mark (0.2 eV and 25%, with differences under 50% off and 85% right in sign). RPBE met it. Trends between faces are barely tested. No measured case had a halogen, a precursor or a large ligand, or was on Mo or a silicide.", "A random 162 steps were searched again on PET-MAD alone, about three times as hard and from another seed. In rev-vdW-DF2 its top was over 0.1 eV lower (about 14% of a typical barrier) in 24, and that much higher in 11. Only 10 of the lower ones were converged saddles that lead to the products, and those were at most 0.5 eV lower.", "As a test of the program alone, VASP made r²SCAN+rVV10 single points on the same structures for 1099 steps of smaller fragments without spin. Its barriers differed from our DFT code's by a mean 0.004 eV (0.6% of their mean size), and by at most 0.03."], "outcome": "The top is a saddle that was converged on DFT's forces, with a negative curvature along its mode. DFT relaxations from its two sides gave the structures before and after it. Those could stop at 0.05 eV/Å, so either may be a shelf and no true minimum.", "top_above_the_reactants_eV": {"rev-vdW-DF2": 1.07, "r²SCAN+rVV10": 0.95, "optB88-vdW": 1.17, "RPBE": 1.2, "range": "0.25 eV, 23% of their mean size (0.22 eV without RPBE)"}, "reaction_energy_eV": {"rev-vdW-DF2": -0.11, "r²SCAN+rVV10": -0.33, "optB88-vdW": -0.09, "RPBE": -0.06, "range": "0.27 eV, 183% of their mean size (0.24 eV without RPBE)", "signs": "agree"}, "rates": {"about": "By transition-state theory, at kT/h over the highest in free energy of the top and the two sides, with no tunnelling, diffusion or count of equivalent paths. Where two fragments meet, a constant is per site, and is to be multiplied by both coverages. The adsorbate's atoms vibrate harmonically on a rigid slab, with imaginary modes and those under 50 cm⁻¹ raised to that, which understates the entropy of what is loosely bound.", "°C": [200, 300, 400], "forward": {"rev-vdW-DF2_zero_point_change_to_the_top_eV": -0.13, "rev-vdW-DF2_prefactor_over_the_top_at_300_°C_per_s": "2.9e+12", "log10_rate_constant_per_s": {"rev-vdW-DF2": [2.4, 4.2, 5.4], "r²SCAN+rVV10": [3.7, 5.2, 6.3], "optB88-vdW": [1.3, 3.3, 4.7], "RPBE": [0.9, 3.0, 4.4], "range": [2.8, 2.2, 1.9], "range_without_RPBE": [2.4, 1.9, 1.6]}}, "backward": {"rev-vdW-DF2_zero_point_change_to_the_top_eV": -0.06, "rev-vdW-DF2_prefactor_over_the_top_at_300_°C_per_s": "1.1e+13", "log10_rate_constant_per_s": {"rev-vdW-DF2": [1.1, 3.2, 4.7], "r²SCAN+rVV10": [0.0, 2.3, 4.0], "optB88-vdW": [0.2, 2.5, 4.1], "RPBE": [0.1, 2.4, 4.1], "range": [1.1, 0.9, 0.7], "range_without_RPBE": [1.1, 0.9, 0.7]}}}, "in_rev-vdW-DF2": {"apart": {"CH3CNCH2*": "C to 1 Si; N to 1 Si; C to 1 Ni and 1 Si", "CH2CNCH2*": "C to 1 Si (×2); C to 1 Ni; N to 1 Si", "H*": "H to 1 Si"}, "along_the_path": {"before": {"eV_against_the_top_on_the_structures_mesh": -1.04, "parting_C6–H9_Å": 1.1, "bonded": "C to 1 Si; N to 1 Si; C to 1 Ni and 1 Si"}, "top": {"eV_against_the_top_on_the_structures_mesh": 0.0, "parting_C6–H9_Å": 1.62, "bonded": "C to 1 Si; N to 1 Si; C to 1 Ni and 1 Si; C to 1 Ni; H to 1 Ni"}, "after": {"eV_against_the_top_on_the_structures_mesh": -0.33, "parting_C6–H9_Å": 2.49, "bonded": "C to 1 Si; N to 1 Si; C to 1 Ni and 1 Si; C to 1 Ni; H to 1 Ni and 1 Si"}}, "at_the_top": {"bonds_to_the_slab_Å": {"C1–Si(s)": [1.94], "N4–Si(s)": [1.78], "C5–Si(s)": [1.93], "C5–Ni(s)": [2.04], "C6–Ni(s)": [2.1], "H9–Ni(s)": [1.55]}, "own_bonds_Å": {"C1–H2": 1.1, "C1–H3": 1.1, "C1–N4": 1.46, "N4–C5": 1.44, "C5–C6": 1.44, "C6–H7": 1.09, "C6–H8": 1.1}, "bader_charge_e": -2.05, "bader_charges_e": {"C1": -0.28, "H2": 0.03, "H3": 0.03, "N4": -1.38, "C5": -0.4, "C6": -0.1, "H7": 0.04, "H8": 0.07, "H9": -0.07}, "work_function_eV": {"clean": 4.92, "with_it": 4.22}, "d_band_centre_of_the_bonded_atoms_when_clean_eV": -2.02, "largest_move_of_a_slab_atom_Å": 0.44, "wavenumbers_cm-1": "891i 216 243 271 332 371 427 488 525 578 627 709 870 932 1022 1059 1086 1143 1183 1223 1386 1412 1722 2938 2994 2996 3075", "structure_Å": "C1 0.00 0.00 1.59; H2 0.19 -0.89 2.21; H3 0.18 0.91 2.19; N4 -1.37 -0.01 1.08; C5 -2.03 1.26 0.96; C6 -3.12 1.44 1.87; H7 -3.44 2.44 2.15; H8 -3.19 0.70 2.68; H9 -4.51 0.86 1.28; Si(s) 1.08 -0.03 -0.02; Si(s) -2.00 -1.15 -0.12; Si(s) -1.45 2.61 -0.30; Ni(s) -3.76 0.96 -0.08"}}, "doubts": ["Some of these results are doubtful; see the notes after them."], "notes_on_the_results": {"doubts": ["CH2CNCH2* moves an atom of the slab by 0.87 Å, so it doesn't simply lie on the face as that was cut."]}, "run_times": ["a search for a fragment's poses with the learned potential PET-MAD (99 atoms): 568 s on 16 vCPUs (AMD EPYC).", "a search for a step's saddles with the learned potential PET-MAD (99 atoms): 1,034 s on 16 vCPUs (AMD EPYC).", "rev-vdW-DF2 search for a saddle and its ends in our DFT code, with the learned potential PET-MAD choosing the steps (99 atoms): 725 s on 16 vCPUs (AMD EPYC).", "rev-vdW-DF2 relaxation of a slab in our DFT code (90 atoms): 40 s on 16 vCPUs (AMD EPYC).", "rev-vdW-DF2 single point on a slab in our DFT code, with a search for lower electronic states, 3 runs (90 to 99 atoms): 27 to 1,697 s each on 16 vCPUs (AMD EPYC, Intel Xeon).", "r²SCAN+rVV10 single point on a slab in our DFT code, with a search for lower electronic states, 2 runs (90 to 99 atoms): 126 to 165 s each on 16 vCPUs (AMD EPYC).", "optB88-vdW single point on a slab in our DFT code, with a search for lower electronic states, 2 runs (90 to 99 atoms): 44 to 78 s each on 16 vCPUs (AMD EPYC).", "RPBE single point on a slab in our DFT code, with a search for lower electronic states, 2 runs (90 to 99 atoms): 29 to 80 s each on 16 vCPUs (AMD EPYC, Intel Xeon).", "searches for saddles and their ends with a learned potential, and not DFT (99 atoms): 14 s on one shared H100.", "rev-vdW-DF2 force constants of an adsorbate by finite differences in our DFT code, 2 runs (99 atoms): 775 to 836 s each on 16 vCPUs (Intel Xeon)."]}